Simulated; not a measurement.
{"property": "capture of carriers at a defect's level", "host": "monoclinic HfO₂", "formula": "HfO2", "space_group": "P2_1/c", "defect": "Si on a site of Hf next to an interstitial O", "symbol": "Si_Hf–O_i", "level": "(0/-1)", "method": "Every value is calculated by DFT, and not measured, in our plane-wave PAW DFT code. Each is under its method's name: the screened hybrid HSE06; DD-r²SCAN, which is r²SCAN with a share of 1/ε∞ = 0.22 of unscreened exact exchange; the middle-range hybrid HISS; or plain r²SCAN, whose gap is too narrow. The cell has 144 sites, on r²SCAN's lattice, with one mean-value k-point and smooth cutoffs centred on 510 eV (HSE06 and HISS) and 540 eV (DD-r²SCAN and r²SCAN). Each charge's start came from a search of many sites, shapes and spins in r²SCAN and HSE06, on an earlier build. HSE06 relaxed those starts. To find two states that a downhill path joins, one charge's structure is then given the other charge and relaxed. Each method relaxed both states at those spins, and followed each along the line through the minima, with closed shells kept unpolarised. Lower electronic states were searched for at both minima's structures, and not at the other points. The points take a looser SCF tolerance than the default, which moved a test's energy by under 0.2 meV. Where the carrier leaves its orbital on the defect, the difference of the two curves is extended as a straight line. Levels have Kumagai and Oba's correction (Phys. Rev. B 89, 195205), and count from that method's own band edges. The ions beyond the cell are added, as a second vibration that a point charge displaces, to the relaxation energies, Huang–Rhys factors, light, barriers and cross-sections. Cross-sections follow Alkauskas, Yan and Van de Walle (Phys. Rev. B 90, 075202), on each method's anharmonic curves. All take HSE06's electron–phonon coupling with the bands within 26 meV of the edge, uncorrected for the cell's charge, and a point charge's Sommerfeld factor at HSE06's harmonic mean mass. That analysis is by our own code. There is no spin–orbit coupling, dispersion term, vibrational entropy or narrowing of the gap by vibrations.", "lab_check": {"result": "This kind missed most of the marks that were set before it was compared with measurements. Only its levels passed. The figures are HSE06's, mostly for Si, Ge and GaN, and no gate oxide or silicon nitride was checked.", "levels": "Passed in HSE06 and DD-r²SCAN, and missed in the other two. 55 of 57 were found, and missed by 0.13 eV on average (10% of the gap), and by up to 0.67. DD-r²SCAN's missed by 0.13, HISS's by 0.18 and r²SCAN's by 0.28. Differences within a host missed by 0.14 eV, which is 90% of their mean size, though those over 0.2 eV had the right sign in 93% of pairs. The only three in oxides (Ga₂O₃ and ZnO) were all about 0.4 eV too shallow (34 to 71% of their depth). HSE06's gaps of GaN and AlN are 8% too narrow, and the other hybrids' 5 to 16% too wide. Oxides' gaps may be further off.", "relaxation_energies": "Missed. 20 were too large by 0.17 eV on average (53% of the measured mean), as an offset and not a factor, and the other hybrids' were larger still. In GaN about 0.07 eV of that comes from how the measured ones are defined. Changes within a host were good to 28%, and those over 0.1 eV had the right sign in 96% of pairs. Ten phonon energies were 37% too low, largely as they leave out the ions beyond the cell.", "light": "Missed. All 16 energies were too low, by 0.45 eV on average (17%; DD-r²SCAN's missed by 12% and HISS's by 11%) and by up to 1.3 in ZnO, though changes over 0.2 eV within a host all had the right sign. Ten widths in GaN were within 11% on average, but their order was unreliable.", "cross_sections": "Missed badly. 30 of 44 got a value. The 16 that release under three times their relaxation energy were off by a median factor of 10, and by up to 10⁵. The other 14 were off by a median factor of about 6,000, and by up to 10¹⁰ or more, nearly all too low, as were all 7 at attractive centres.", "barriers": "Missed. The cross-sections' own had a value for only 11, which missed by 0.02 eV on average, or as much as their size. Of the 16 classical barriers on the curves, 8 were under 0.1 eV, and the rest were 0.12 to 2.3 eV. So a high barrier or a small cross-section here doesn't show that the real capture is slow."}, "known_error": "A random sample, of 69 levels of 25 defects, was repeated in HSE06 in a cell about twice as large, at one k-point. In gaps over 2 eV the levels moved by 0.3% of the gap on average, the relaxation energies by 1.5% of their mean and the barriers by 5% of theirs. In narrower gaps those were 1.3%, 7% and 27%, the last mostly in a few cases. Cross-sections typically moved under twofold, but at worst by over 10⁵ (in Ge). By the later, fuller set of those repeats, about one in nine distances between the minima, and one in seven Huang–Rhys factors, moved by 10% or more. Searching 26 crossings in all coordinates changed their barriers by about 20% of their mean, and lowered 5 by over 0.1 eV. In a small cell, VASP's HSE06 repeated 172 sums of the two relaxation energies to 0.3% of their mean in the wider gaps, and to 0.5% in the narrower. In one more it ended in another electronic state, and was 55% higher. A barrier that rests on an extended curve is rough. Searching 61 defects again, with three times the random moves, found a lower state at 7 of their 183 stable charges (4%).", "definitions": "Q is the mass-weighted distance along the straight line from the higher charge's minimum (x = 0) to the lower's (x = 1). A charge's relaxation energy is its energy at the other's structure above its own minimum. Its phonon energy is from the cell's curvature along Q about that minimum, and its Huang–Rhys factor counts the phonons in its relaxation. A barrier on the curves is the least classical energy at which the two states meet, with the carrier at its band's edge. Tunnelling or a crossing off the line can make a real activation energy far lower, and a repulsive centre's field adds to it. Marcus's is (released − λ)²/4λ, for the mean relaxation energy λ, where the two are within twofold. A capture is inverted if it releases more than the final charge's relaxation energy. Light's energies are vertical ones, between the level and that band's edge. They're given where they lie in the gap and both charges keep the carrier on the defect, and don't show that it glows. A width is at half height, for a Gaussian. It takes one vibration along the line for all those in the cell, and so is narrower than they would give wherever soft and stiff ones both take part. A cross-section is for direct capture by many phonons alone, into one final structure, and is the coefficient over √(3kT/m), with the density-of-states mass. It leaves out capture through excited or hydrogen-like states, other vibrations, Auger capture and light, so a real one can be far larger. The carrier is taken to be in its band, though many oxides trap holes by themselves. A host's atom between the sites, with an empty site beside it, has sometimes just swung aside by about 1 Å, with its bonds whole. A small v is a vacancy.", "notes_with_values_in_HSE06_unless_they_name_another_method": ["In this host HSE06 traps a hole with no defect, about 0.11 eV from its band's edge. So a defect binds one only by as much as its level is deeper than that.", "Some of these results are doubtful; see the notes after them."], "band_gap_eV": {"HSE06": 5.72, "DD-r²SCAN": 6.58, "HISS": 6.58, "r²SCAN": 4.59}, "level_above_valence_band_eV": {"HSE06": 2.65, "DD-r²SCAN": 2.95, "HISS": 3.31, "r²SCAN": 1.63}, "distance_between_the_minima_u½Å": {"HSE06": 4.05, "DD-r²SCAN": 4.0, "HISS": 3.97, "r²SCAN": 4.22}, "longest_move_of_an_atom_Å": {"HSE06": 0.51, "DD-r²SCAN": 0.51, "HISS": 0.52, "r²SCAN": 0.51}, "part_of_each_relaxation_energy_from_ions_beyond_the_cell_eV": 0.28, "states": [{"charge": 0, "net_spin_μB": 0, "structure_in_HSE06": "One Si lies 0.73 Å from a 7-fold site of Hf, with 4 O at 1.61 to 1.72 Å. One O lies between the sites, with 1 O at 1.41 Å, 1 Si at 1.72 Å and 1 Hf at 2.24 Å. Those two atoms are 1.72 Å apart.", "relaxation_energy_eV": {"HSE06": 2.58, "DD-r²SCAN": 2.67, "HISS": 3.15, "r²SCAN": 1.78}, "phonon_energy_meV": {"HSE06": 52, "DD-r²SCAN": 52, "HISS": 56, "r²SCAN": 46}, "Huang_Rhys_factor": {"HSE06": 48.0, "DD-r²SCAN": 49.0, "HISS": 54.0, "r²SCAN": 36.0}}, {"charge": -1, "net_spin_μB": 1, "structure_in_HSE06": "One Si lies 0.71 Å from a 7-fold site of Hf, with 4 O at 1.63 to 1.65 Å. One O lies between the sites, with 1 Si at 1.63 Å, 4 O at 1.98 to 2.55 Å and 1 Hf at 2.23 Å. Those two atoms are 1.63 Å apart.", "relaxation_is_a_rough_one_from_an_extended_curve_in": "HSE06, DD-r²SCAN, HISS and r²SCAN", "relaxation_energy_eV": {"HSE06": 4.0, "DD-r²SCAN": 4.18, "HISS": 4.49, "r²SCAN": 3.59}, "phonon_energy_meV": {"HSE06": 37, "DD-r²SCAN": 38, "HISS": 40, "r²SCAN": 32}, "Huang_Rhys_factor": {"HSE06": 100.0, "DD-r²SCAN": 110.0, "HISS": 110.0, "r²SCAN": 110.0}}], "electron_capture": {"reaction": "Si_Hf–O_i(0) + e⁻ → Si_Hf–O_i(-1)", "centre": "neutral", "energy_released_eV": {"HSE06": 3.07, "DD-r²SCAN": 3.63, "HISS": 3.26, "r²SCAN": 2.96}, "barrier_rests_on_an_extended_curve_in": "HSE06, DD-r²SCAN, HISS and r²SCAN", "barrier_on_the_curves_eV": {"HSE06": 0.06, "DD-r²SCAN": 0.02, "HISS": 0.09, "r²SCAN": 0.03}, "Marcus's_barrier_eV": {"HSE06": 0.0, "DD-r²SCAN": 0.0, "HISS": 0.02}, "absorbed_light_that_frees_the_carrier_eV": {"HSE06": 5.65, "DD-r²SCAN": 6.3, "HISS": 6.41}, "direct_multiphonon_cross_section_at_300_K_cm²": {"HSE06": 2e-16, "DD-r²SCAN": 7.4e-16, "HISS": 6.7e-17, "r²SCAN": 6.2e-16}, "its_range_among_the_hybrids_in_decades": 1.0, "in_HSE06": {"coupling_eV_per_u½Å": 0.0083, "coupling_taken_at": "Si_Hf–O_i(-1)", "Sommerfeld_factor_at_300_K": 1.0, "coefficient_at_300_K_cm³_per_s": 1.9e-09, "cross_section_cm²": {"150 K": 1.9e-16, "450 K": 2.2e-16}, "its_activation_energy_near_300_K_eV": 0.01}}, "hole_capture": {"reaction": "Si_Hf–O_i(-1) + h⁺ → Si_Hf–O_i(0)", "centre": "attractive", "energy_released_eV": {"HSE06": 2.65, "DD-r²SCAN": 2.95, "HISS": 3.31, "r²SCAN": 1.63}, "barrier_on_the_curves_eV": {"HSE06": 0.0, "DD-r²SCAN": 0.02, "HISS": 0.01, "r²SCAN": 0.01}, "Marcus's_barrier_eV": {"HSE06": 0.03, "DD-r²SCAN": 0.02, "HISS": 0.02}, "emitted_light_eV": {"HSE06": 0.07, "DD-r²SCAN": 0.28, "HISS": 0.16}, "no_cross_section": "No usable electron–phonon coupling was obtained."}, "agreement_between_methods": {"the_level_lies": {"in the gap's lower half": "HSE06, DD-r²SCAN and r²SCAN", "in the gap's upper half": "HISS"}, "the_lower_barrier_on_the_curves_is": {"the hole's": "HSE06 and HISS", "neither, within 0.05 eV or both too high": "DD-r²SCAN and r²SCAN"}, "the_electron's_capture_is": {"not inverted": "HSE06, DD-r²SCAN, HISS and r²SCAN"}, "the_hole's_capture_is": {"inverted": "HSE06, DD-r²SCAN and HISS", "not inverted": "r²SCAN"}, "range_of_λ_among_the_hybrids_as_percent_of_its_mean": 15}, "atoms_in_HSE06": {"orbital_that_takes_the_carrier": "By Löwdin's projections at x = 0.4 and one k-point, which can make like atoms differ, it has 40% on O2 (mostly p) and 39% on O1 (mostly p), and 1% on the half of the atoms that is furthest from the defect.", "bonds_and_near_distances_that_change_most_Å_from_0_to_-1": ["O2–O1 1.410 → 1.984", "Hf1–O2 2.420 → 2.158", "Hf1–O10 2.091 → 2.207", "Si1–O1 1.723 → 1.627", "Hf2–O1 3.001 → 2.912", "O9–Hf4 2.242 → 2.157"], "columns": "atom | place at x = 0, in Å from the defect's middle | move to x = 1, in Å | moments at x = 0 and 1, in μB | Bader charges likewise", "nearest_atoms": ["Si1 | 0.83 -0.21 0.06 | -0.03 0.02 -0.01 | 0.00 0.03 | 3.28 3.29", "O1 | -0.83 0.21 -0.06 | 0.04 -0.19 -0.10 | 0.00 0.44 | -0.85 -1.22", "O2 | -1.46 0.58 1.15 | -0.35 0.35 0.13 | 0.00 0.44 | -0.73 -1.07", "O3 | 1.42 0.88 -0.97 | 0.02 0.03 0.02 | 0.00 0.01 | -1.56 -1.55", "O4 | 1.81 -1.50 0.10 | 0.00 0.02 -0.01 | 0.00 0.00 | -1.55 -1.55", "O5 | 1.04 0.27 1.61 | -0.03 0.00 0.01 | 0.00 0.00 | -1.54 -1.55", "Hf1 | -1.95 2.04 -0.73 | 0.05 -0.13 0.08 | 0.00 0.00 | 2.78 2.79", "O6 | -1.05 0.79 -2.24 | -0.02 0.01 -0.04 | 0.00 0.03 | -1.33 -1.32", "O7 | -0.98 -2.16 1.15 | -0.02 -0.05 0.00 | 0.00 0.00 | -1.36 -1.36", "O8 | -0.47 -2.00 -1.69 | -0.02 -0.06 -0.05 | 0.00 0.01 | -1.37 -1.36", "Hf2 | -2.48 -1.06 2.10 | 0.05 0.09 -0.07 | 0.00 0.00 | 2.76 2.78", "O9 | -0.83 3.06 1.00 | 0.07 0.09 0.03 | 0.00 0.00 | -1.42 -1.40", "Hf3 | -0.22 1.72 2.57 | -0.05 -0.01 -0.01 | 0.00 0.01 | 2.78 2.77", "O10 | -2.81 2.81 -2.46 | 0.00 -0.02 0.02 | 0.00 0.00 | -1.35 -1.35", "Hf4 | 0.22 4.65 -0.18 | -0.01 -0.01 0.00 | 0.00 0.00 | 2.77 2.77"]}, "curves_in_HSE06": {"columns": "x | Q in u½Å | the cell's energy in eV above its own minimum, of Si_Hf–O_i(0) | of Si_Hf–O_i(-1). Brackets mark a point that the curve leaves out, as one charge's electrons are changing their state there or before it, and a dash one that wasn't obtained.", "points": ["-0.60 | -2.42 | 2.614 | (5.833)", "-0.45 | -1.84 | 1.422 | (4.649)", "-0.31 | -1.27 | 0.626 | (3.859)", "-0.18 | -0.74 | 0.197 | (3.434)", "0.00 | 0.00 | 0.000 | (3.209)", "0.20 | 0.81 | 0.181 | 2.335", "0.40 | 1.62 | 0.620 | 1.238", "0.60 | 2.43 | 1.182 | 0.505", "0.80 | 3.24 | 1.760 | 0.115", "1.00 | 4.05 | 2.294 | 0.000", "1.21 | 4.92 | 2.804 | 0.113", "1.51 | 6.10 | 3.442 | 0.555", "1.84 | 7.45 | (4.236) | 1.364", "2.20 | 8.92 | – | 2.622"]}, "host_crystal": {"primitive_cell_Å": ["5.1136 0.0000 -0.0068", "0.0000 5.1816 0.0000", "-0.8647 0.0000 5.2237"], "supercell_matrix": [[-1, 2, -1], [1, 2, 1], [2, -1, -1]], "nearest_image_Å": 12.4, "means_over_directions_in_r²SCAN": {"optical_permittivity": 4.55, "static_permittivity": 17.6, "mean_longitudinal_optical_phonon_meV": 83}, "masses_of_one_band_and_valley_in_HSE06": {"electron": {"density_of_states": 1.6, "harmonic_mean": 1.3}, "hole": {"density_of_states": 3.1, "harmonic_mean": 2.7}}}, "notes_on_the_results": {"notes_with_values_in_HSE06_unless_they_name_another_method": ["This Si_Hf–O_i(0) lies 0.40 eV above the lowest that was found at that charge, and so is metastable. The level between the two charges' lowest states is at 3.05 eV from the valence band's edge.", "At the other charge's structure Si_Hf–O_i(0) has a lower electronic state than the one whose values are given: by 0.33 eV in HSE06 (net spin 0 μB), 0.50 eV in DD-r²SCAN (net spin 0 μB), 0.57 eV in HISS (net spin 0 μB) and 0.14 eV in r²SCAN (net spin 0 μB).", "Si_Hf–O_i(-1) is never the lowest charge (a negative U), by at least 0.55 eV: 0 and -2 are equal at 2.50 eV from the valence band's edge."]}, "run_times": ["HSE06 relaxation and search for lower electronic states in our DFT code, 4 runs (145 atoms): 28 to 56 s each on one H100.", "HSE06 in our DFT code: both charges' relaxations, the points of both curves, and the searches for lower electronic states (145 atoms): 276 s on one H100.", "HSE06 relaxation of the perfect supercell, and band edges in the primitive cell, in our DFT code (144 atoms): 19 s on one H200.", "HSE06 electron–phonon couplings with the band edges in our DFT code (145 atoms): 118 s on one H100.", "DD-r²SCAN in our DFT code: both charges' relaxations, the points of both curves, and the searches for lower electronic states (145 atoms): 362 s on one H100.", "DD-r²SCAN relaxation of the perfect supercell, and band edges in the primitive cell, in our DFT code (144 atoms): 17 s on one H200.", "HISS in our DFT code: both charges' relaxations, the points of both curves, and the searches for lower electronic states (145 atoms): 343 s on one H100.", "HISS relaxation of the perfect supercell, and band edges in the primitive cell, in our DFT code (144 atoms): 49 s on one H200.", "r²SCAN in our DFT code: both charges' relaxations, the points of both curves, and the searches for lower electronic states (145 atoms): 1,705 s on 32 vCPUs (AMD EPYC 9755).", "r²SCAN relaxation of the perfect supercell, and band edges in the primitive cell, in our DFT code (144 atoms): 20 s on 32 vCPUs (AMD EPYC)."]}